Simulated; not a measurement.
{"formula": "Ag2Al2TeSe3", "space_group": "C2", "property": "electronic permittivity and Born charges", "method": {"name": "HSE06 perturbation theory, with the ions held, on the structure from r²SCAN+rVV10", "program": "dft", "known_error": "In our tests of HSE06 on 19 crystals without moments, the electronic permittivity was typically 2% from the measured one, and at worst 35% too low."}, "notes": ["The indices and the reflectance, at normal incidence, hold well below the gap and above the vibrations, and the polarisability is by Clausius and Mossotti's relation. A single permittivity is a mean over directions, and the single index and the reflectance follow from the mean electronic permittivity. The principal indices are listed lowest first, and the birefringence is their spread.", "Tensors have x along a and y in the plane of a and b, and a Born tensor is that of the atom at its site's listed position, with a row for each direction of the field. An element's sites are numbered in the structure's order.", "The structure's stability wasn't tested in HSE06.", "The values leave out spin–orbit coupling.", "The remaining notes are on the crystal's structure and ground state.", "r²SCAN+rVV10 puts Cu's and Ag's filled d levels too high, so such a compound's gap is typically 0.6 to 1.1 eV too narrow, and can close."], "values": {"electronic_permittivity": 6.21, "refractive_index": 2.49, "principal_refractive_indices": [2.453, 2.5, 2.521], "birefringence": 0.068, "reflectance_below_the_gap": 0.183, "electronic_polarisability_Å3_per_formula_unit": 31.1, "electronic_permittivity_tensor": [[6.03, 0, -0.07], [0, 6.25, 0], [-0.07, 0, 6.34]], "born_charges_e": [{"site": "Ag", "mean": 1.13, "tensor": [[0.97, 0.02, -0.11], [0.07, 1.2, -0.08], [-0.09, -0.02, 1.2]]}, {"site": "Al", "mean": 2.54, "tensor": [[2.57, -0.06, 0.07], [0.1, 2.51, -0.13], [0.04, 0.16, 2.55]]}, {"site": "Te", "mean": -1.52, "tensor": [[-1.08, 0, -0.17], [0, -1.37, 0], [-0.26, 0, -2.1]]}, {"site": "Se1", "mean": -1.94, "tensor": [[-2.49, 0, 0.33], [0, -1.75, 0], [0.43, 0, -1.57]]}, {"site": "Se2", "mean": -1.94, "tensor": [[-1.76, 0.5, -0.04], [0.63, -2.15, 0.28], [-0.03, 0.33, -1.91]]}]}, "structure": {"cell": {"a": 12.573, "b": 6.013, "c": 6.137, "beta": 117.71}, "sites": [["Ag", "4c", 0.133, 0, 0.873], ["Al", "4c", 0.129, 0.5251, 0.3892], ["Te", "2a", 0, 0.2886, 0], ["Se", "2b", 0, 0.7369, 0.5], ["Se", "4c", 0.2495, 0.2697, 0.7107]], "relaxed_in": "r²SCAN+rVV10", "starting_structure": "a calculated one from the Open Quantum Materials Database"}, "ground_state": {"method": "r²SCAN+rVV10", "program": "dft", "energy_above_hull_meV_per_atom": 29, "magnetic_order": "none"}, "run_times": {"this_property": ["HSE06 single point (8 atoms, 3×3×3 k-mesh): 15 s on 16 vCPUs (AMD EPYC).", "HSE06 DFPT permittivity and Born charges with their ground state (8 atoms, 3×3×3 k-mesh, 4×4×4 k-mesh for the field's response in a reduced basis, 8×8×8 k-mesh for the sum of the electric susceptibility, 2×2×2 k-mesh for the exact exchange in that response): 11 min on 32 vCPUs (AMD EPYC).", "Together these used 5.9 vCPU-hours."]}}